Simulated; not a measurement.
{"formula": "Sc3Co", "space_group": "Pnma", "property": "orbital make-up of the electronic states", "method": {"name": "r²SCAN, with Löwdin's projections of the states", "program": "our DFT code", "known_error": "In our tests on 61 crystals, our DFT code and VASP agreed within 0.05 eV on a centre and 1 point on a share nine times in ten, but another choice of orbitals often changes a share by 10 to 60% of itself, and typically moves a centre by 0.1 eV, or by 0.3 for an early metal's d and 0.7 for a metal's p."}, "notes": ["Our DFT code projects the states on free atoms' orbitals, made orthogonal by Löwdin's method, and our own script averages over energy, so counts and shares are approximate.", "A shell's centre is the mean energy of the middle 80% of its filled states, over all its element's atoms, and its marks are the means around their 10% and 90% points. Its count includes its share of the bonds, so a formally empty shell has one too.", "Energies are from the Fermi level, and states are counted down to −12 eV, or −17 for Sc 3d. A shell may have gaps between its marks, so its centre is a mean and needn't be a level. Weight in a distant band can pull a mark far out, and the centre too.", "Densities of states are of both spins, and are converged to about 5%, except beside narrow peaks and in dips. Those at the Fermi level are averaged over about 0.1 eV, so beside a steep edge they take in its tail.", "The rest of the states lies in shells that aren't named, such as most elements' outer s, or in no orbital, as between the atoms. Most metals' empty p shells aren't projected on, so their neighbours' counts and shares take in part of that weight.", "The d shell of Sc is wide enough to take in part of the neighbours' states, so its weight in the filled states and at the Fermi level can be too high.", "The remaining notes are on the crystal's structure and ground state.", "A crystal with this formula and space group has been made, but this one began from another, predicted structure, and needn't have the same arrangement of atoms.", "r²SCAN puts the magnetic metals Cr, Fe and Co too low in energy beside many of their compounds, so one that has been made can seem unstable, most of all where that element is among its competing phases."], "values": {"filled_shells": {"Sc 3d": {"electrons_per_atom": 1.9, "centre_eV": -1.36, "lower_mark_eV": -2.6, "upper_mark_eV": -0.2}, "Co 3d": {"electrons_per_atom": 8.0, "centre_eV": -1.73, "lower_mark_eV": -2.3, "upper_mark_eV": -1.1}}, "states_at_the_fermi_level_per_eV_per_atom": 0.99, "mean_states_per_eV_per_atom_in_ranges_from_the_fermi_level": {"−1.5 to 0 eV": 0.95, "−0.3 to 0 eV": 0.96, "0 to 0.3 eV": 1.08, "0 to 1.5 eV": 1.27}, "shares_at_the_fermi_level_percent": {"Sc 3d": 69, "Co 3d": 11, "the rest": 20}, "states_at_the_fermi_level_per_eV_per_atom_of_its_element": {"Sc 3d": 0.91, "Co 3d": 0.44}}, "structure": {"cell": {"a": 6.386, "b": 8.59, "c": 5.875}, "sites": [["Sc", "4c", 0.0435, 0.25, 0.12], ["Sc", "8d", 0.1757, 0.0628, 0.6786], ["Co", "4c", 0.3966, 0.25, 0.9689]], "relaxed_in": "r²SCAN", "starting_structure": "a calculated one from the Alexandria database"}, "ground_state": {"method": "r²SCAN", "program": "our DFT code", "energy_above_hull_meV_per_atom": 19, "magnetic_order": "none"}, "notes_on_the_results": {"notes": ["Within 1.5 eV of the Fermi level the density of states, per eV and atom and averaged over about 0.1 eV, is highest (2.31) at the lower end of that range. Within 1.5 eV of the Fermi level it is lowest (0.53) at −0.90 eV."]}, "run_times": {"this_property": ["Our DFT code, r²SCAN single point with density of states (16 atoms, 144 k-points, 968-point k-mesh for the density of states): 93 s on 16 vCPUs (Intel Xeon)."]}}